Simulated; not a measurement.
{"formula": "CaAg2(SeO3)2", "space_group": "C2/m", "property": "effective masses", "method": {"name": "r²SCAN without spin–orbit coupling or phonons, as the bare bands' conductivity masses, averaged over each edge's carriers at 300 K", "program": "The DFT code and BoltzTraP2 26.3.1", "known_error": "In our tests against HSE06 with spin–orbit coupling, r²SCAN's mean masses were 8% off for the electrons of 12 semiconductors and 13% off for the holes of nine, which were mostly too light."}, "notes": ["A carrier's mass is the harmonic mean over directions.", "The distance to the next band is the least at one k-point, among the states within 0.1 eV of the edge.", "Coordinates of k are in the reciprocal axes of the conventional cell.", "The remaining notes are on the crystal's structure and ground state.", "r²SCAN puts Cu's and Ag's filled d levels too high, so such a compound's gap is typically 0.8 to 1.5 eV too narrow, and can close."], "structure": {"cell": {"a": 8.787, "b": 5.734, "c": 7.022, "beta": 116.57}, "sites": [["Ag", "4i", 0.1767, 0, 0.6019], ["Ca", "2a", 0, 0, 0], ["Se", "4i", 0.4219, 0, 0.2535], ["O", "4i", 0.2744, 0, 0.9989], ["O", "8j", 0.0565, 0.2702, 0.2784]], "relaxed_in": "r²SCAN", "starting_structure": "a calculated one from the Alexandria database"}, "values": {"electron_mass_mₑ": 0.75, "electron_masses_by_direction_mₑ": {"at 21° from the normal to the ab plane": 0.43, "along b": 1.1, "at 7° from [10−1]": 1.2}, "electron_density_of_states_mass_mₑ": 0.8, "effective_density_of_conduction_states_at_300_K_per_cm3": 1.8e+19, "conduction_bottom_at": "Γ", "distance_to_the_next_conduction_band_eV": 2.26, "hole_mass_mₑ": 2.1, "hole_masses_by_direction_mₑ": {"at 11° from the normal to the ab plane": 1.0, "at 11° from a": 2.5, "along b": 14}, "hole_density_of_states_mass_mₑ": 3.1, "effective_density_of_valence_states_at_300_K_per_cm3": 1.4e+20, "valence_top_at": "zone-boundary point k = (1, 0, 0)", "distance_to_the_next_valence_band_eV": 0.18}, "ground_state": {"method": "r²SCAN", "program": "dft", "energy_above_hull_meV_per_atom": 78, "magnetic_order": "none"}, "run_times": {"this_property": ["r²SCAN single point with band energies (11 atoms, 60 k-points, bands at 101 k-points): 18 s on 4 vCPUs (AMD EPYC).", "r²SCAN single point with band energies, 4 runs (11 atoms, 60 k-points): from 10 s to 12 s (both of those: bands at 320 k-points) on 16 vCPUs (AMD EPYC), summing to 46 s.", "BoltzTraP2, band interpolation and Boltzmann transport (11 atoms, 4 bands, 613 irreducible k-points): 10 s on 4 vCPUs (AMD EPYC).", "Together these used 14 vCPU-minutes."]}}